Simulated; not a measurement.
{"formula": "GeS", "space_group": "P4/m", "property": "orbital make-up of the electronic states", "method": {"name": "r²SCAN+rVV10, with Löwdin's projections of the states", "program": "our DFT code", "known_error": "In our tests on 61 crystals, our DFT code and VASP agreed within 0.05 eV on a centre and 1 point on a share nine times in ten, but another choice of orbitals often changes a share by 10 to 60% of itself, and typically moves a centre by 0.1 eV, or by 0.3 for an early metal's d and 0.7 for a metal's p."}, "notes": ["Our DFT code projects the states on free atoms' orbitals, made orthogonal by Löwdin's method, and our own script averages over energy, so counts and shares are approximate.", "A shell's centre is the mean energy of the middle 80% of its filled states, over all its element's atoms, and its marks are the means around their 10% and 90% points. Its count includes its share of the bonds, so a formally empty shell has one too.", "Energies are from the valence-band top, and states are counted down to −17 eV. A shell may have gaps between its marks, so its centre is a mean and needn't be a level. Weight in a distant band can pull a mark far out, and the centre too.", "The shares of the highest filled and the lowest empty state are means over any states that are degenerate with them. Those within 0.3 eV can differ, since a flatter band nearby can outweigh that state.", "The rest of the states lies in shells that aren't named, such as most elements' outer s, or in no orbital, as between the atoms.", "The remaining notes are on the crystal's structure and ground state.", "The gap in r²SCAN+rVV10 is typically 20 to 30% too narrow, by our tests."], "values": {"filled_shells": {"Ge 4s": {"electrons_per_atom": 1.7, "centre_eV": -6.82, "lower_mark_eV": -12.3, "upper_mark_eV": -1.1}, "Ge 4p": {"electrons_per_atom": 2.0, "centre_eV": null, "lower_mark_eV": null, "upper_mark_eV": -1.0}, "S 3p": {"electrons_per_atom": 4.4, "centre_eV": -3.32, "lower_mark_eV": -7.4, "upper_mark_eV": -1.0}}, "shares_within_0.3_eV_of_the_valence_band_top_percent": {"S 3p": 54, "Ge 4s": 23, "Ge 4p": 21, "the rest": 2}, "shares_within_0.3_eV_of_the_conduction_band_bottom_percent": {"Ge 4p": 63, "S 3p": 20, "Ge 4s": 4, "the rest": 13}, "shares_of_the_highest_filled_state_percent": {"S 3p": 58, "Ge 4s": 20, "Ge 4p": 19, "the rest": 3}, "shares_of_the_lowest_empty_state_percent": {"Ge 4p": 63, "S 3p": 20, "Ge 4s": 5, "the rest": 12}}, "structure": {"cell": {"a": 10.759, "c": 3.466}, "sites": [["Ge", "4j", 0.0785, 0.1887, 0], ["Ge", "4k", 0.2095, 0.5946, 0.5], ["S", "4j", 0.2827, 0.2963, 0], ["S", "4k", 0.0051, 0.3184, 0.5]], "relaxed_in": "r²SCAN+rVV10", "starting_structure": "a calculated one from the Alexandria database"}, "ground_state": {"method": "r²SCAN+rVV10", "program": "our DFT code", "energy_above_hull_meV_per_atom": 105, "magnetic_order": "none"}, "notes_on_the_results": {"notes": ["Part of Ge 4p lies far down, among the s bands, which pull its lower mark down to −12.8 eV, and can pull its centre too, which comes out at −4.24 eV, so neither is given as a value.", "The remaining notes are on the crystal's structure and ground state.", "Another structure of this formula, a measured one (COD 2107064) in space group Pnma, whose strongest bonds, judged by their lengths, form layers, lies 85 meV per atom below the crystal."]}, "run_times": {"this_property": ["Our DFT code, r²SCAN+rVV10 single point with density of states (16 atoms, 63 k-points, 576-point k-mesh for the density of states): 27 s on 16 vCPUs (AMD EPYC)."]}}